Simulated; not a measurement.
{"formula": "KMnF3", "space_group": "Pm-3m", "property": "relaxed structure and ground state", "method": {"name": "r²SCAN", "program": "VASP 6.6.1", "in_general": "The crystal is relaxed with density functional theory in VASP, a plane-wave PAW code, using r²SCAN, a meta-GGA functional, with spin. DFT starts from a learned potential's guess (PET-MAD or PET-OMat) where that lies near the starting structure, and from the starting structure too where the guess goes far. A few collinear magnetic orders are tried wherever a moment survives, and the relaxation keeps the starting symmetry unless such an order lowers it. All this is at 0 K, for perfectly ordered crystals, without zero-point energy, spin–orbit coupling, a Hubbard U or long-range dispersion forces. VASP gives the energies, forces and stresses, and our own optimiser moves the atoms and the cell, with the stress corrected for the finite cutoff.", "as_run": ["These runs have the setting PREC = Accurate, and the elements' have PREC = Normal."]}, "structure": {"cell": {"a": 4.184}, "sites": [["K", "1a", 0, 0, 0], ["Mn", "1b", 0.5, 0.5, 0.5], ["F", "3c", 0, 0.5, 0.5]], "relaxed_in": "r²SCAN", "starting_structure": "a measured one from the Crystallography Open Database", "before_relaxation": {"space_group": "Pm-3m", "cell": {"a": 4.189}, "sites": [["K", "1a", 0, 0, 0], ["Mn", "1b", 0.5, 0.5, 0.5], ["F", "3c", 0, 0.5, 0.5]]}}, "values": {"volume_Å3_per_atom": 14.65, "density_g_per_cm3": 3.42, "formation_energy_eV_per_atom": -3.013, "cohesive_energy_eV_per_atom": 4.33, "band_gap_eV": 3.34, "least_direct_gap_eV": 3.45, "magnetic_order": "antiferromagnetic", "net_spin_moment_μB_per_formula_unit": 0.0, "largest_atomic_spin_moment_μB": 4.2}, "measured": ["Measured at 298 K: a = 4.189 Å (Ivanov et al., Acta Crystallographica B, 2004; COD 2102562). The relaxed volume is 0.4% smaller."], "notes_on_the_results": {"notes": ["Relaxed KMnF₃: space group Pm-3m, 5 atoms in the primitive cell, 14.65 Å³ per atom, 3.42 g/cm³", "Neighbours: K has 12 F at 2.96 Å [KF₁₂ cuboctahedron]. Mn has 6 F at 2.09 Å [MnF₆ octahedron]. F has 2 Mn at 2.09 Å (180° apart) and 4 K at 2.96 Å. The shortest K–Mn distance is 3.62 Å.", "Formation energy: −3.013 eV per atom, from bcc K (space group Im-3m), antiferromagnetic δ-Mn (space group Im-3m, lower in r²SCAN than its usual form) and F₂ molecules.", "Magnetism: antiferromagnetic, with no net moment. Spins are opposed in all of the Mn–Mn pairs at 4.18 Å and in none at 5.92 Å. The spins form alternating (111) layers, 2.4 Å apart. The pairs that F bridges at over 140° are Mn–F–Mn at 4.18 Å (180°), all opposed. The moments within atomic spheres, whose radii are about 0.4 of each atom's shortest bond and so grow with it, are Mn ±4.20 μB.", "This is the lowest state found from four collinear starts. On the structure relaxed from parallel spins, rougher runs with fewer k-points give the states these energies in meV per Mn, by the share of Mn–Mn pairs that are opposed: this order (all at 4.18 Å), −52; 2/3 at 4.18 Å, −36; 1/3 at 4.18 Å, −18.9; parallel, 0. With the full k-points, and relaxed only where that promised a gain, this state lies 53 meV per Mn below parallel spins. This order promised next to none, so its structure is the one to which the parallel start relaxed.", "Band gap (r²SCAN): 3.34 eV, indirect. The least direct gap is 3.45 eV. That is in the zone of the magnetic cell, which is twice as large as the crystal's primitive cell and folds its bands.", "These runs have the setting PREC = Accurate, and the elements' have PREC = Normal."]}, "run_times": {"this_calculation": ["VASP, r²SCAN single point, 9 runs (spin-polarised): from 54 s (5 atoms, 54 k-points, light settings) to 7.7 min (10 atoms, 5×5×5 k-mesh) on 4 vCPUs, summing to 28 min.", "The learned potential PET-OMat, finite-difference Hessian to precondition DFT's relaxation (5 atoms): 9 s on 4 vCPUs (AMD EPYC).", "VASP, r²SCAN relaxation (5 atoms, 54 k-points, spin-polarised, 3 steps): 3.6 min on 4 vCPUs (AMD EPYC).", "VASP, r²SCAN single point with band energies (10 atoms, 5×5×5 k-mesh, bands at 45 k-points, spin-polarised): 21 min on 4 vCPUs (AMD EPYC).", "Together these used 3.5 vCPU-hours."]}}